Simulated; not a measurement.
{"formula": "CaRhP2O7", "space_group": "Imma", "property": "band gap", "method": {"name": "HSE06, without phonons or spin–orbit coupling", "program": "dft", "known_error": "In our tests HSE06 left no gap in two magnets that are measured to have one of about 1 eV or more."}, "notes": ["The calculation keeps the crystal's symmetry, so it could miss a gap that needs orbitals or charges to order, or atoms to pair.", "Spin–orbit coupling, which is left out, can open a gap in a partly filled 4d or 5d shell.", "An atomic sphere holds only a third to three quarters of a 4d or 5d ion's spin.", "The remaining notes are on the crystal's structure and ground state.", "Without a U, r²SCAN can turn an insulating oxide or halide with moments into a metal.", "r²SCAN can give a metal moments that are too large, or that the real one lacks, and can choose the wrong order."], "caution": "The crystal's structure or ground state is in some doubt; see the notes after the results.", "structure": {"cell": {"a": 5.565, "b": 13.161, "c": 7.321}, "sites": [["Ca", "4a", 0, 0, 0], ["Rh", "4c", 0.25, 0.25, 0.25], ["P", "8h", 0, 0.1413, 0.5629], ["O", "4e", 0, 0.25, 0.664], ["O", "8h", 0, 0.0588, 0.7006], ["O", "16j", 0.2288, 0.1396, 0.4434]], "relaxed_in": "r²SCAN", "starting_structure": "a guess, made by putting other elements into another crystal's structure, and relaxing or resizing it with learned potentials"}, "values": {"band_gap_eV": 0.0, "sizes_of_the_largest_moments_within_atomic_spheres_μB": {"Rh": 0.28}}, "ground_state": {"method": "r²SCAN", "program": "dft", "energy_above_hull_meV_per_atom": 5, "band_gap_eV": 0.0, "magnetic_order": "ferromagnetic", "kind_of_order_is_decided_in_this_method": false}, "notes_on_the_results": {"notes": ["Neither spin has a gap at the Fermi level in HSE06.", "The remaining notes are on the crystal's structure and ground state.", "The crystal's relaxation began in space group Pnma with 44 atoms in the primitive cell, and ended within 0.03 Å of the higher symmetry of space group Imma.", "The magnetic order is undecided, since the lowest states are too close to rank with confidence.", "The ground state's Fermi level lies about 1.9 eV below a gap of about 0.4 eV, with 2 holes between them for every 22 atoms."]}, "run_times": {"this_property": ["HSE06 single point with band energies (22 atoms, 75 k-points, bands at 9 k-points, spin-polarised): 90 s on 16 vCPUs (AMD EPYC).", "HSE06 single point with band energies (22 atoms, 75 k-points, bands at 9 k-points, spin-polarised): 99 s on 32 vCPUs (AMD EPYC).", "PBEsol+U single point (22 atoms, 12 k-points, spin-polarised): 12 s on 4 vCPUs (AMD EPYC).", "PBEsol+U search for the lowest filling of the orbitals (22 atoms, 12 k-points, spin-polarised, light settings): 82 s on 4 vCPUs (AMD EPYC).", "PBEsol+U single point (22 atoms, 12 k-points, spin-polarised): 8 s on 4 vCPUs (AMD EPYC).", "Together these used 84 vCPU-minutes."]}}